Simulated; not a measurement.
{"series": "Capture at the (0/-1) level of Mg_Al in α-Al₂O₃, alone and with a neighbouring defect", "what_changes": "the neighbour", "about": "These values are gathered from the members' own records, and the series may have further members that aren't given here. A pair of members is compared in the methods that have both. The methods disagree on it if two put it in opposite orders, each by more than any stated margin, and it's otherwise too close to tell if one is within that margin. Signs are counted likewise. A percentage is null where the mean size is within the margin. Agreement between methods doesn't show that they're right.", "quantities": [{"quantity": "the level above the valence band, in eV", "methods_and_checks": ["DFT, in supercells of 120 to 224 sites, with the screened hybrid HSE06, r²SCAN with 1/ε∞ of exact exchange (DD-r²SCAN), the middle-range hybrid HISS and plain r²SCAN. Each has its own band edges and its own curves, along the line between the two charges' minima. A small v is a vacancy. HSE06's levels passed their lab check, missing 55 measured ones, mostly in Si, Ge and GaN, by 0.13 eV on average (10% of the gap), while HISS's and r²SCAN's failed it. HSE06's differences within a host missed by 0.14 eV, nearly their own mean size, its only three in oxides were about 0.4 eV too shallow, and no gate oxide or silicon nitride was checked."], "members": [{"member": "Mg_Al", "HSE06": 0.69, "DD-r²SCAN": 1.73, "HISS": 1.18}, {"member": "Mg_Al–v_Al", "note": "Its own record has further notes. The search for starts, in HSE06 or r²SCAN, met a state well under its own lowest Mg_Al–v_Al(0), at this charge or another, in which the host had rearranged further or another defect had formed. That state wasn't taken as a start.", "HSE06": 1.53, "DD-r²SCAN": 2.6, "HISS": 2.06, "r²SCAN": 0.87}, {"member": "Mg_Al–v_O", "HSE06": 4.65, "DD-r²SCAN": 5.88, "HISS": 5.41, "r²SCAN": 3.92}, {"member": "C_Al–Mg_Al", "HSE06": 5.21, "DD-r²SCAN": 6.16, "HISS": 5.8, "r²SCAN": 4.26}, {"member": "C_O–Mg_Al", "note": "Its own record has further notes.", "HSE06": 3.38, "DD-r²SCAN": 4.24, "HISS": 3.9, "r²SCAN": 2.45}, {"member": "Mg_Al–N_O", "HSE06": 1.92, "DD-r²SCAN": 2.98, "HISS": 2.5, "r²SCAN": 1.21}, {"member": "Mg_Al–Mg_Al", "note": "Its own record has further notes.", "HSE06": 0.86, "DD-r²SCAN": 1.89, "HISS": 1.34, "r²SCAN": 0.31}, {"member": "Ca_Al–Mg_Al", "note": "Its own record has further notes.", "HSE06": 1.27, "DD-r²SCAN": 2.21, "HISS": 1.95, "r²SCAN": 0.15}, {"member": "Mg_Al–Zn_Al", "note": "Its own record has further notes.", "HSE06": 0.99, "DD-r²SCAN": 1.87, "HISS": 1.33, "r²SCAN": 0.64}, {"member": "Ga_Al–Mg_Al", "HSE06": 0.72, "DD-r²SCAN": 1.74, "HISS": 1.21}, {"member": "Ge_Al–Mg_Al", "note": "-1 is never the stable charge.", "HSE06": 6.48, "DD-r²SCAN": 7.7, "HISS": 7.3, "r²SCAN": 5.62}, {"member": "Mg_Al–Y_Al", "note": "Its own record has further notes.", "HSE06": 1.11, "DD-r²SCAN": 2.09, "HISS": 1.55, "r²SCAN": 0.53}, {"member": "Mg_Al–Zr_Al", "HSE06": 6.56, "DD-r²SCAN": 7.54, "HISS": 7.14, "r²SCAN": 5.83}, {"member": "La_Al–Mg_Al", "HSE06": 1.49, "DD-r²SCAN": 2.42, "HISS": 1.89, "r²SCAN": 0.92}, {"member": "Hf_Al–Mg_Al", "HSE06": 7.26, "DD-r²SCAN": 8.26, "HISS": 7.91, "r²SCAN": 6.43}]}, {"quantity": "the mean of the two charges' relaxation energies, in eV", "methods_and_checks": ["DFT, in supercells of 120 to 224 sites, with the screened hybrid HSE06, r²SCAN with 1/ε∞ of exact exchange (DD-r²SCAN), the middle-range hybrid HISS and plain r²SCAN. Each has its own band edges and its own curves, along the line between the two charges' minima. A small v is a vacancy. These missed their lab check: 20 in HSE06, mostly in GaN, were too large by 0.17 eV on average (53% of their mean), as an offset and not a factor, though changes within a host were good to 28%."], "members": [{"member": "Mg_Al", "note": "HSE06's, DD-r²SCAN's, HISS's and r²SCAN's rest on an extended curve.", "HSE06": 1.36, "DD-r²SCAN": 1.64, "HISS": 1.63, "r²SCAN": 0.44}, {"member": "Mg_Al–v_Al", "note": "Its own record has further notes.", "HSE06": 1.21, "DD-r²SCAN": 1.61, "HISS": 1.6, "r²SCAN": 0.74}, {"member": "Mg_Al–v_O", "HSE06": 1.61, "DD-r²SCAN": 1.67, "HISS": 1.7, "r²SCAN": 1.57}, {"member": "C_Al–Mg_Al", "HSE06": 2.0, "DD-r²SCAN": 2.19, "HISS": 2.14, "r²SCAN": 1.97}, {"member": "C_O–Mg_Al", "note": "Its own record has further notes.", "HSE06": 3.3, "DD-r²SCAN": 3.51, "HISS": 3.62, "r²SCAN": 3.03}, {"member": "Mg_Al–N_O", "note": "r²SCAN's rests on an extended curve.", "HSE06": 1.49, "DD-r²SCAN": 1.71, "HISS": 1.72, "r²SCAN": 1.27}, {"member": "Mg_Al–Mg_Al", "note": "Its own record has further notes. HSE06's and HISS's rest on an extended curve.", "HSE06": 1.11, "HISS": 1.56}, {"member": "Ca_Al–Mg_Al", "note": "Its own record has further notes. In r²SCAN the relaxation energy of Ca_Al–Mg_Al(0) is from a calculated point that the curves leave out, where the carrier has partly spread.", "HSE06": 3.46, "DD-r²SCAN": 3.97, "HISS": 4.12}, {"member": "Mg_Al–Zn_Al", "note": "Its own record has further notes.", "HSE06": 0.79, "HISS": 1.25, "r²SCAN": 0.63}, {"member": "Ga_Al–Mg_Al", "note": "HSE06's, HISS's and r²SCAN's rest on an extended curve.", "HSE06": 1.38, "DD-r²SCAN": 1.61, "HISS": 1.64, "r²SCAN": 0.45}, {"member": "Ge_Al–Mg_Al", "note": "-1 is never the stable charge. HSE06's and r²SCAN's rest on an extended curve.", "HSE06": 2.04, "DD-r²SCAN": 2.27, "HISS": 2.27, "r²SCAN": 1.97}, {"member": "Mg_Al–Y_Al", "note": "Its own record has further notes. HSE06's and r²SCAN's rest on an extended curve.", "HSE06": 1.37, "DD-r²SCAN": 1.61, "HISS": 1.6, "r²SCAN": 0.99}, {"member": "Mg_Al–Zr_Al", "HSE06": 1.17, "DD-r²SCAN": 1.23, "HISS": 1.23, "r²SCAN": 1.15}, {"member": "La_Al–Mg_Al", "note": "r²SCAN's rests on an extended curve.", "HSE06": 1.31, "DD-r²SCAN": 1.57, "HISS": 1.57, "r²SCAN": 0.9}, {"member": "Hf_Al–Mg_Al", "HSE06": 1.13, "DD-r²SCAN": 1.19, "HISS": 1.18, "r²SCAN": 1.11}]}, {"quantity": "the classical barrier to capturing an electron, in eV, where the level is in the gap and the curves give one under 2.5", "methods_and_checks": ["DFT, in supercells of 120 to 224 sites, with the screened hybrid HSE06, r²SCAN with 1/ε∞ of exact exchange (DD-r²SCAN), the middle-range hybrid HISS and plain r²SCAN. Each has its own band edges and its own curves, along the line between the two charges' minima. A small v is a vacancy. These missed their lab check: half of 16 in HSE06 were 0.12 to 2.3 eV where the measured activation energy is under 0.09, so a high one doesn't show that the real capture is slow."], "members": [{"member": "Mg_Al", "note": "HSE06's is over 2.5."}, {"member": "Mg_Al–v_Al", "note": "Its own record has further notes. HSE06's is over 2.5. In HSE06 the carrier moves to other atoms on the way to the conduction band, and the curves follow it."}, {"member": "Mg_Al–v_O"}, {"member": "C_Al–Mg_Al"}, {"member": "C_O–Mg_Al", "note": "Its own record has further notes. HSE06's, DD-r²SCAN's and HISS's rest on an extended curve.", "HSE06": 0.01, "DD-r²SCAN": 0.02, "HISS": 0.0, "r²SCAN": 0.0}, {"member": "Mg_Al–N_O", "note": "HSE06's is over 2.5."}, {"member": "Mg_Al–Mg_Al", "note": "Its own record has further notes. HSE06's is over 2.5."}, {"member": "Ca_Al–Mg_Al", "note": "Its own record has further notes. HSE06's is 0.2 to 0.3, by where the extension begins. DD-r²SCAN's and HISS's rest on an extended curve."}, {"member": "Mg_Al–Zn_Al", "note": "Its own record has further notes. HSE06's is over 2.5."}, {"member": "Ga_Al–Mg_Al", "note": "HSE06's is over 2.5."}, {"member": "Ge_Al–Mg_Al", "note": "-1 is never the stable charge. HSE06's, DD-r²SCAN's and r²SCAN's rest on an extended curve.", "HSE06": 0.02, "DD-r²SCAN": 0.01, "HISS": 0.0, "r²SCAN": 0.02}, {"member": "Mg_Al–Y_Al", "note": "Its own record has further notes. HSE06's is over 2.5."}, {"member": "Mg_Al–Zr_Al", "note": "HSE06's, DD-r²SCAN's and r²SCAN's rest on an extended curve.", "HSE06": 0.03, "r²SCAN": 0.01}, {"member": "La_Al–Mg_Al", "note": "HSE06's is over 2.5."}, {"member": "Hf_Al–Mg_Al", "HSE06": 0.02, "HISS": 0.03, "r²SCAN": 0.03}]}, {"quantity": "the classical barrier to capturing a hole, in eV, where the level is in the gap and the curves give one under 2.5", "methods_and_checks": ["DFT, in supercells of 120 to 224 sites, with the screened hybrid HSE06, r²SCAN with 1/ε∞ of exact exchange (DD-r²SCAN), the middle-range hybrid HISS and plain r²SCAN. Each has its own band edges and its own curves, along the line between the two charges' minima. A small v is a vacancy. These missed their lab check: half of 16 in HSE06 were 0.12 to 2.3 eV where the measured activation energy is under 0.09, so a high one doesn't show that the real capture is slow."], "members": [{"member": "Mg_Al", "note": "HSE06's, DD-r²SCAN's, HISS's and r²SCAN's rest on an extended curve.", "HSE06": 0.06, "DD-r²SCAN": 0.01, "HISS": 0.02, "r²SCAN": 0.03}, {"member": "Mg_Al–v_Al", "note": "Its own record has further notes. HSE06's, DD-r²SCAN's, HISS's and r²SCAN's rest on an extended curve.", "HSE06": 0.03, "HISS": 0.05, "r²SCAN": 0.02}, {"member": "Mg_Al–v_O", "note": "r²SCAN's rests on an extended curve."}, {"member": "C_Al–Mg_Al"}, {"member": "C_O–Mg_Al", "note": "Its own record has further notes. HSE06's is not found, as the level stops moving."}, {"member": "Mg_Al–N_O", "note": "HSE06's, DD-r²SCAN's and r²SCAN's rest on an extended curve.", "HSE06": 0.08, "r²SCAN": 0.0}, {"member": "Mg_Al–Mg_Al", "note": "Its own record has further notes. HSE06's, DD-r²SCAN's and HISS's rest on an extended curve.", "HSE06": 0.01, "DD-r²SCAN": 0.05, "HISS": 0.0, "r²SCAN": 0.02}, {"member": "Ca_Al–Mg_Al", "note": "Its own record has further notes.", "DD-r²SCAN": 0.09}, {"member": "Mg_Al–Zn_Al", "note": "Its own record has further notes. HSE06's and r²SCAN's rest on an extended curve. In DD-r²SCAN and HISS the carrier moves to other atoms on the way to the valence band, and the curves follow it.", "HSE06": 0.02, "HISS": 0.04, "r²SCAN": 0.0}, {"member": "Ga_Al–Mg_Al", "note": "HSE06's, DD-r²SCAN's, HISS's and r²SCAN's rest on an extended curve.", "HSE06": 0.06, "DD-r²SCAN": 0.01, "HISS": 0.02, "r²SCAN": 0.03}, {"member": "Ge_Al–Mg_Al", "note": "-1 is never the stable charge. HSE06's is over 2.5."}, {"member": "Mg_Al–Y_Al", "note": "Its own record has further notes. HSE06's, DD-r²SCAN's, HISS's and r²SCAN's rest on an extended curve.", "HSE06": 0.0, "HISS": 0.0, "r²SCAN": 0.03}, {"member": "Mg_Al–Zr_Al", "note": "HSE06's is over 2.5."}, {"member": "La_Al–Mg_Al", "note": "HSE06's, HISS's and r²SCAN's rest on an extended curve.", "HSE06": 0.07, "r²SCAN": 0.01}, {"member": "Hf_Al–Mg_Al", "note": "HSE06's is over 2.5."}]}]}